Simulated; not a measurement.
{"series": "dissociative adsorption, as the face changes (reaction: GeH₃SiH₃(g) → GeH₂SiH₃* + H*; crystal: Ge; cover of the other sites: H)", "what_changes": "the face", "about": "These values are gathered from the members' own records, and the series may have further members that aren't given here. A pair of members is compared in the methods that have both. The methods disagree on it if two put it in opposite orders, each by more than any stated margin, and it's otherwise too close to tell if one is within that margin. Signs are counted likewise. A percentage is null where the mean size is within the margin. Agreement between methods doesn't show that they're right.", "quantities": [{"quantity": "the barrier from the lowest earlier minimum on the surface to the saddle, in eV", "methods_and_checks": ["Plane-wave PAW DFT on slabs in the DFT code, with no zero-point terms. A learned potential proposed the structures, r²SCAN+rVV10 converged them, and any other method is a single point on those. This sort of step missed our check against measurements. Against 3 measured activation energies of hydrides' and HCl's sticking on Si(001) and Ge(001), with zero-point terms added and the lowest of our mechanisms for each, r²SCAN+rVV10 was off by 0.33 eV on average (98% of their mean size), and too low in each. On the same structures the error was 0.26 eV (77%) in HSE06-D3(BJ), 0.21 eV (62%) in rev-vdW-DF2, 0.19 eV (57%) in RPBE. An apparent activation energy of sticking is only a rough measure of the saddle's energy from the gas. RPBE has no dispersion term, so can put a state that dispersion binds, as it does a large adsorbed molecule, far too high. The methods' agreement is therefore also counted without it. A value “on a cluster” is a hybrid's on the slab, corrected to the named method on a cluster that is cut from it, and so isn't independent of that hybrid's."], "members": [{"member": "(001)-2×1, at the two atoms of one dimer (bare Ge and bare Ge)", "r²SCAN+rVV10": 0.52, "HSE06-D3(BJ)": 0.6, "rev-vdW-DF2": 0.6, "RPBE": 0.38, "ωB97M-V on a cluster": 0.76}, {"member": "(110), at two bonded surface atoms (bare Ge and bare Ge)", "r²SCAN+rVV10": 0.68, "HSE06-D3(BJ)": 0.7, "rev-vdW-DF2": 0.76, "RPBE": 0.74, "ωB97M-V on a cluster": 0.84}], "agreement": {"margin": 0.03, "all methods but RPBE and ωB97M-V on a cluster": {"on_each_member's_sign": {"agree": 2, "disagree": 0}, "on_each_pair's_order": {"agree": 1, "disagree": 0}}, "all methods": {"on_each_member's_sign": {"agree": 2, "disagree": 0}, "on_each_pair's_order": {"agree": 1, "disagree": 0}}, "HSE06-D3(BJ) against r²SCAN+rVV10": {"on_each_member's_sign": {"agree": 2, "disagree": 0}, "on_each_pair's_order": {"agree": 1, "disagree": 0}, "mean_difference": 0.05, "mean_absolute_difference_as_percent_of_the_mean_size": 8.3, "mean_absolute_difference_in_changes_between_members_as_percent_of_their_mean_size": 37.5}, "rev-vdW-DF2 against r²SCAN+rVV10": {"on_each_member's_sign": {"agree": 2, "disagree": 0}, "on_each_pair's_order": {"agree": 1, "disagree": 0}, "mean_difference": 0.08, "mean_absolute_difference_as_percent_of_the_mean_size": 13.3, "mean_absolute_difference_in_changes_between_members_as_percent_of_their_mean_size": 0.0}, "RPBE against r²SCAN+rVV10": {"on_each_member's_sign": {"agree": 2, "disagree": 0}, "on_each_pair's_order": {"agree": 1, "disagree": 0}, "mean_difference": -0.04, "mean_absolute_difference_as_percent_of_the_mean_size": 16.7, "mean_absolute_difference_in_changes_between_members_as_percent_of_their_mean_size": 125.0}, "ωB97M-V on a cluster against r²SCAN+rVV10": {"on_each_member's_sign": {"agree": 2, "disagree": 0}, "on_each_pair's_order": {"agree": 1, "disagree": 0}, "mean_difference": 0.2, "mean_absolute_difference_as_percent_of_the_mean_size": 33.3, "mean_absolute_difference_in_changes_between_members_as_percent_of_their_mean_size": 50.0}}}, {"quantity": "the largest rise on the whole way from the reactants to the products, any desorption included, in eV", "methods_and_checks": ["Plane-wave PAW DFT on slabs in the DFT code, with no zero-point terms. A learned potential proposed the structures, r²SCAN+rVV10 converged them, and any other method is a single point on those. This sort of step missed our check against measurements. Against 3 measured activation energies of hydrides' and HCl's sticking on Si(001) and Ge(001), with zero-point terms added and the lowest of our mechanisms for each, r²SCAN+rVV10 was off by 0.33 eV on average (98% of their mean size), and too low in each. On the same structures the error was 0.26 eV (77%) in HSE06-D3(BJ), 0.21 eV (62%) in rev-vdW-DF2, 0.19 eV (57%) in RPBE. An apparent activation energy of sticking is only a rough measure of the saddle's energy from the gas. RPBE has no dispersion term, so can put a state that dispersion binds, as it does a large adsorbed molecule, far too high. The methods' agreement is therefore also counted without it. A value “on a cluster” is a hybrid's on the slab, corrected to the named method on a cluster that is cut from it, and so isn't independent of that hybrid's."], "members": [{"member": "(001)-2×1, at the two atoms of one dimer (bare Ge and bare Ge)", "r²SCAN+rVV10": 0.52, "HSE06-D3(BJ)": 0.6, "rev-vdW-DF2": 0.6, "RPBE": 0.62, "ωB97M-V on a cluster": 0.76}, {"member": "(110), at two bonded surface atoms (bare Ge and bare Ge)", "r²SCAN+rVV10": 0.68, "HSE06-D3(BJ)": 0.7, "rev-vdW-DF2": 0.76, "RPBE": 0.96, "ωB97M-V on a cluster": 0.84}], "agreement": {"margin": 0.03, "all methods but RPBE and ωB97M-V on a cluster": {"on_each_member's_sign": {"agree": 2, "disagree": 0}, "on_each_pair's_order": {"agree": 1, "disagree": 0}}, "all methods": {"on_each_member's_sign": {"agree": 2, "disagree": 0}, "on_each_pair's_order": {"agree": 1, "disagree": 0}}, "HSE06-D3(BJ) against r²SCAN+rVV10": {"on_each_member's_sign": {"agree": 2, "disagree": 0}, "on_each_pair's_order": {"agree": 1, "disagree": 0}, "mean_difference": 0.05, "mean_absolute_difference_as_percent_of_the_mean_size": 8.3, "mean_absolute_difference_in_changes_between_members_as_percent_of_their_mean_size": 37.5}, "rev-vdW-DF2 against r²SCAN+rVV10": {"on_each_member's_sign": {"agree": 2, "disagree": 0}, "on_each_pair's_order": {"agree": 1, "disagree": 0}, "mean_difference": 0.08, "mean_absolute_difference_as_percent_of_the_mean_size": 13.3, "mean_absolute_difference_in_changes_between_members_as_percent_of_their_mean_size": 0.0}, "RPBE against r²SCAN+rVV10": {"on_each_member's_sign": {"agree": 2, "disagree": 0}, "on_each_pair's_order": {"agree": 1, "disagree": 0}, "mean_difference": 0.19, "mean_absolute_difference_as_percent_of_the_mean_size": 31.7, "mean_absolute_difference_in_changes_between_members_as_percent_of_their_mean_size": 112.5}, "ωB97M-V on a cluster against r²SCAN+rVV10": {"on_each_member's_sign": {"agree": 2, "disagree": 0}, "on_each_pair's_order": {"agree": 1, "disagree": 0}, "mean_difference": 0.2, "mean_absolute_difference_as_percent_of_the_mean_size": 33.3, "mean_absolute_difference_in_changes_between_members_as_percent_of_their_mean_size": 50.0}}}, {"quantity": "the saddle's energy from the gas, in eV", "methods_and_checks": ["Plane-wave PAW DFT on slabs in the DFT code, with no zero-point terms. A learned potential proposed the structures, r²SCAN+rVV10 converged them, and any other method is a single point on those. This sort of step missed our check against measurements. Against 3 measured activation energies of hydrides' and HCl's sticking on Si(001) and Ge(001), with zero-point terms added and the lowest of our mechanisms for each, r²SCAN+rVV10 was off by 0.33 eV on average (98% of their mean size), and too low in each. On the same structures the error was 0.26 eV (77%) in HSE06-D3(BJ), 0.21 eV (62%) in rev-vdW-DF2, 0.19 eV (57%) in RPBE. An apparent activation energy of sticking is only a rough measure of the saddle's energy from the gas. RPBE has no dispersion term, so can put a state that dispersion binds, as it does a large adsorbed molecule, far too high. The methods' agreement is therefore also counted without it. A value “on a cluster” is a hybrid's on the slab, corrected to the named method on a cluster that is cut from it, and so isn't independent of that hybrid's."], "members": [{"member": "(001)-2×1, at the two atoms of one dimer (bare Ge and bare Ge)", "r²SCAN+rVV10": -0.02, "HSE06-D3(BJ)": -0.12, "rev-vdW-DF2": 0.11, "RPBE": 0.62, "ωB97M-V on a cluster": 0.1}, {"member": "(110), at two bonded surface atoms (bare Ge and bare Ge)", "r²SCAN+rVV10": 0.23, "HSE06-D3(BJ)": 0.08, "rev-vdW-DF2": 0.38, "RPBE": 0.96, "ωB97M-V on a cluster": 0.3}], "agreement": {"margin": 0.03, "all methods but RPBE and ωB97M-V on a cluster": {"on_each_member's_sign": {"agree": 1, "disagree": 1}, "on_each_pair's_order": {"agree": 1, "disagree": 0}}, "all methods": {"on_each_member's_sign": {"agree": 1, "disagree": 1}, "on_each_pair's_order": {"agree": 1, "disagree": 0}}, "HSE06-D3(BJ) against r²SCAN+rVV10": {"on_each_member's_sign": {"agree": 1, "disagree": 0, "too_close_to_tell": 1}, "on_each_pair's_order": {"agree": 1, "disagree": 0}, "mean_difference": -0.125, "mean_absolute_difference_as_percent_of_the_mean_size": 100.0, "mean_absolute_difference_in_changes_between_members_as_percent_of_their_mean_size": 20.0}, "rev-vdW-DF2 against r²SCAN+rVV10": {"on_each_member's_sign": {"agree": 1, "disagree": 0, "too_close_to_tell": 1}, "on_each_pair's_order": {"agree": 1, "disagree": 0}, "mean_difference": 0.14, "mean_absolute_difference_as_percent_of_the_mean_size": 112.0, "mean_absolute_difference_in_changes_between_members_as_percent_of_their_mean_size": 8.0}, "RPBE against r²SCAN+rVV10": {"on_each_member's_sign": {"agree": 1, "disagree": 0, "too_close_to_tell": 1}, "on_each_pair's_order": {"agree": 1, "disagree": 0}, "mean_difference": 0.685, "mean_absolute_difference_as_percent_of_the_mean_size": 548.0, "mean_absolute_difference_in_changes_between_members_as_percent_of_their_mean_size": 36.0}, "ωB97M-V on a cluster against r²SCAN+rVV10": {"on_each_member's_sign": {"agree": 1, "disagree": 0, "too_close_to_tell": 1}, "on_each_pair's_order": {"agree": 1, "disagree": 0}, "mean_difference": 0.095, "mean_absolute_difference_as_percent_of_the_mean_size": 76.0, "mean_absolute_difference_in_changes_between_members_as_percent_of_their_mean_size": 20.0}}}, {"quantity": "the adsorption energy, in eV", "methods_and_checks": ["Plane-wave PAW DFT on slabs in the DFT code, with no zero-point terms. A learned potential proposed the structures, r²SCAN+rVV10 converged them, and any other method is a single point on those. This sort of step missed our check against measurements. Against 3 measured activation energies of hydrides' and HCl's sticking on Si(001) and Ge(001), with zero-point terms added and the lowest of our mechanisms for each, r²SCAN+rVV10 was off by 0.33 eV on average (98% of their mean size), and too low in each. On the same structures the error was 0.26 eV (77%) in HSE06-D3(BJ), 0.21 eV (62%) in rev-vdW-DF2, 0.19 eV (57%) in RPBE. An apparent activation energy of sticking is only a rough measure of the saddle's energy from the gas. RPBE has no dispersion term, so can put a state that dispersion binds, as it does a large adsorbed molecule, far too high. The methods' agreement is therefore also counted without it. A value “on a cluster” is a hybrid's on the slab, corrected to the named method on a cluster that is cut from it, and so isn't independent of that hybrid's."], "members": [{"member": "(001)-2×1, at the two atoms of one dimer (bare Ge and bare Ge)", "r²SCAN+rVV10": -0.54, "HSE06-D3(BJ)": -0.72, "rev-vdW-DF2": -0.49, "RPBE": 0.24, "ωB97M-V on a cluster": -0.66}, {"member": "(110), at two bonded surface atoms (bare Ge and bare Ge)", "r²SCAN+rVV10": -0.45, "HSE06-D3(BJ)": -0.62, "rev-vdW-DF2": -0.38, "RPBE": 0.22, "ωB97M-V on a cluster": -0.54}], "agreement": {"margin": 0.03, "all methods but RPBE and ωB97M-V on a cluster": {"on_each_member's_sign": {"agree": 2, "disagree": 0}, "on_each_pair's_order": {"agree": 1, "disagree": 0}}, "all methods": {"on_each_member's_sign": {"agree": 0, "disagree": 2}, "on_each_pair's_order": {"agree": 0, "disagree": 0, "too_close_to_tell": 1}}, "HSE06-D3(BJ) against r²SCAN+rVV10": {"on_each_member's_sign": {"agree": 2, "disagree": 0}, "on_each_pair's_order": {"agree": 1, "disagree": 0}, "mean_difference": -0.175, "mean_absolute_difference_as_percent_of_the_mean_size": 35.4, "mean_absolute_difference_in_changes_between_members_as_percent_of_their_mean_size": 11.1}, "rev-vdW-DF2 against r²SCAN+rVV10": {"on_each_member's_sign": {"agree": 2, "disagree": 0}, "on_each_pair's_order": {"agree": 1, "disagree": 0}, "mean_difference": 0.06, "mean_absolute_difference_as_percent_of_the_mean_size": 12.1, "mean_absolute_difference_in_changes_between_members_as_percent_of_their_mean_size": 22.2}, "RPBE against r²SCAN+rVV10": {"on_each_member's_sign": {"agree": 0, "disagree": 2}, "on_each_pair's_order": {"agree": 0, "disagree": 0, "too_close_to_tell": 1}, "mean_difference": 0.725, "mean_absolute_difference_as_percent_of_the_mean_size": 146.5, "mean_absolute_difference_in_changes_between_members_as_percent_of_their_mean_size": 122.2}, "ωB97M-V on a cluster against r²SCAN+rVV10": {"on_each_member's_sign": {"agree": 2, "disagree": 0}, "on_each_pair's_order": {"agree": 1, "disagree": 0}, "mean_difference": -0.105, "mean_absolute_difference_as_percent_of_the_mean_size": 21.2, "mean_absolute_difference_in_changes_between_members_as_percent_of_their_mean_size": 33.3}}}, {"quantity": "the reaction energy, in eV", "methods_and_checks": ["Plane-wave PAW DFT on slabs in the DFT code, with no zero-point terms. A learned potential proposed the structures, r²SCAN+rVV10 converged them, and any other method is a single point on those. This sort of step missed our check against measurements. Against 3 measured activation energies of hydrides' and HCl's sticking on Si(001) and Ge(001), with zero-point terms added and the lowest of our mechanisms for each, r²SCAN+rVV10 was off by 0.33 eV on average (98% of their mean size), and too low in each. On the same structures the error was 0.26 eV (77%) in HSE06-D3(BJ), 0.21 eV (62%) in rev-vdW-DF2, 0.19 eV (57%) in RPBE. An apparent activation energy of sticking is only a rough measure of the saddle's energy from the gas. RPBE has no dispersion term, so can put a state that dispersion binds, as it does a large adsorbed molecule, far too high. The methods' agreement is therefore also counted without it. A value “on a cluster” is a hybrid's on the slab, corrected to the named method on a cluster that is cut from it, and so isn't independent of that hybrid's."], "members": [{"member": "(001)-2×1, at the two atoms of one dimer (bare Ge and bare Ge)", "r²SCAN+rVV10": -2.0, "HSE06-D3(BJ)": -2.18, "rev-vdW-DF2": -1.61, "RPBE": -0.98, "ωB97M-V on a cluster": -2.16}, {"member": "(110), at two bonded surface atoms (bare Ge and bare Ge)", "r²SCAN+rVV10": -1.91, "HSE06-D3(BJ)": -2.09, "rev-vdW-DF2": -1.5, "RPBE": -0.9}], "agreement": {"margin": 0.03, "all methods but RPBE and ωB97M-V on a cluster": {"on_each_member's_sign": {"agree": 2, "disagree": 0}, "on_each_pair's_order": {"agree": 1, "disagree": 0}}, "all methods": {"on_each_member's_sign": {"agree": 2, "disagree": 0}, "on_each_pair's_order": {"agree": 1, "disagree": 0}}, "HSE06-D3(BJ) against r²SCAN+rVV10": {"on_each_member's_sign": {"agree": 2, "disagree": 0}, "on_each_pair's_order": {"agree": 1, "disagree": 0}, "mean_difference": -0.18, "mean_absolute_difference_as_percent_of_the_mean_size": 9.2, "mean_absolute_difference_in_changes_between_members_as_percent_of_their_mean_size": 0.0}, "rev-vdW-DF2 against r²SCAN+rVV10": {"on_each_member's_sign": {"agree": 2, "disagree": 0}, "on_each_pair's_order": {"agree": 1, "disagree": 0}, "mean_difference": 0.4, "mean_absolute_difference_as_percent_of_the_mean_size": 20.5, "mean_absolute_difference_in_changes_between_members_as_percent_of_their_mean_size": 22.2}, "RPBE against r²SCAN+rVV10": {"on_each_member's_sign": {"agree": 2, "disagree": 0}, "on_each_pair's_order": {"agree": 1, "disagree": 0}, "mean_difference": 1.01, "mean_absolute_difference_as_percent_of_the_mean_size": 51.9, "mean_absolute_difference_in_changes_between_members_as_percent_of_their_mean_size": 11.1}}}]}